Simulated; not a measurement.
{"formula": "C9H10BF4NO2", "space_group": "P-1", "property": "relaxed structure and formation energy", "method": {"name": "r²SCAN+rVV10", "program": "dft", "known_error": "On molecular and organic crystals with hydrogen in our tests, none with a Hubbard U, it put 14 formation energies 0.1 eV per atom below their measured enthalpies, and made volumes 5% too small, on average. Its competing phases and elements may have used any of our builds. Put on one zero, their energies agreed within 0.13 meV per atom in nine of ten, but about one magnetic run in fifty ended in another state."}, "notes": ["The hull is built from a list of measured and predicted phases of these elements, in the same method. Most of those were relaxed by a learned potential and then loosely by DFT, which in a few left the potential's cell as it was.", "The formation energy leaves out zero-point energy, which matters with so much hydrogen, and in our tests those of compounds rich in N–H bonds lay 0.06 to 0.19 eV per atom below their measured enthalpies.", "The cohesive energy is relative to free atoms, and not to free molecules.", "An organic compound can lie far above the hull and still keep, since its bonds change only over high barriers.", "The groups are judged by their atoms' distances, and leave out bonds to metals.", "A label such as C1 counts that element's sites, in the structure's order.", "The formation energy is relative to graphite, H₂ molecules, α-rhombohedral B, O₂ molecules, N₂ molecules and F₂ molecules.", "Our list of phases has no other structure of this formula, so none was compared.", "In a crystal of molecules, the gap in r²SCAN+rVV10 was typically 35 to 45% narrower than by G₀W₀ in our tests."], "structure": {"cell": {"a": 7.021, "b": 8.967, "c": 9.672, "alpha": 115.92, "beta": 101.65, "gamma": 103.07}, "sites": [["C", "2i", 0.2381, 0.3893, 0.0082], ["C", "2i", 0.2413, 0.3523, 0.1407], ["C", "2i", 0.251, 0.5277, 0.6303], ["C", "2i", 0.2502, 0.6956, 0.6673], ["C", "2i", 0.2535, 0.4795, 0.7482], ["C", "2i", 0.2554, 0.8171, 0.8198], ["C", "2i", 0.2562, 0.5981, 0.9033], ["C", "2i", 0.2561, 0.5508, 0.0291], ["C", "2i", 0.2592, 0.7677, 0.9374], ["H", "2i", 0.1255, 0.7895, 0.5233], ["H", "2i", 0.2198, 0.2786, 0.8922], ["H", "2i", 0.2402, 0.1674, 0.1878], ["H", "2i", 0.2353, 0.6424, 0.4322], ["H", "2i", 0.2512, 0.4371, 0.511], ["H", "2i", 0.256, 0.349, 0.7188], ["H", "2i", 0.2551, 0.9477, 0.847], ["H", "2i", 0.2624, 0.8605, 0.0573], ["H", "2i", 0.2704, 0.6551, 0.1482], ["H", "2i", 0.3813, 0.8484, 0.5785], ["B", "2i", 0.2151, 0.0326, 0.406], ["O", "2i", 0.2274, 0.1852, 0.0939], ["O", "2i", 0.2558, 0.4561, 0.2803], ["N", "2i", 0.2463, 0.7462, 0.5425], ["F", "2i", 0.0532, 0.0993, 0.4098], ["F", "2i", 0.1359, 0.8485, 0.3217], ["F", "2i", 0.3508, 0.0992, 0.563], ["F", "2i", 0.3286, 0.0901, 0.3199]], "relaxed_in": "r²SCAN+rVV10", "before_relaxation": {"source": "a measured one from the Crystallography Open Database", "space_group": "P-1", "cell": {"a": 7.28, "b": 9.067, "c": 9.733, "alpha": 115.13, "beta": 100.8, "gamma": 101.83}, "sites": [["C", "2i", 0.2383, 0.4024, 0.0172], ["C", "2i", 0.2448, 0.3681, 0.1522], ["C", "2i", 0.248, 0.5399, 0.6407], ["C", "2i", 0.2492, 0.7049, 0.676], ["C", "2i", 0.25, 0.4923, 0.7571], ["C", "2i", 0.2559, 0.8212, 0.8246], ["C", "2i", 0.2568, 0.6059, 0.9087], ["C", "2i", 0.2595, 0.5568, 0.0339], ["C", "2i", 0.2603, 0.7716, 0.9409], ["H", "2i", 0.15, 0.795, 0.528], ["H", "2i", 0.2185, 0.3119, 0.917], ["H", "2i", 0.222, 0.189, 0.19], ["H", "2i", 0.244, 0.683, 0.457], ["H", "2i", 0.2459, 0.4624, 0.5396], ["H", "2i", 0.2467, 0.3808, 0.7332], ["H", "2i", 0.2576, 0.932, 0.8471], ["H", "2i", 0.2656, 0.8504, 0.0425], ["H", "2i", 0.2781, 0.644, 0.1357], ["H", "2i", 0.38, 0.841, 0.569], ["B", "2i", 0.2218, 0.0455, 0.4082], ["O", "2i", 0.2343, 0.2051, 0.1088], ["O", "2i", 0.2564, 0.4687, 0.2851], ["N", "2i", 0.2456, 0.7575, 0.5523], ["F", "2i", 0.0764, 0.1209, 0.4041], ["F", "2i", 0.1407, 0.8705, 0.3269], ["F", "2i", 0.3286, 0.099, 0.5622], ["F", "2i", 0.3438, 0.0963, 0.3311]]}}, "values": {"formation_energy_eV_per_atom": -0.815, "energy_above_hull_meV_per_atom": 154, "cohesive_energy_eV_per_atom": 5.0, "band_gap_eV": 2.95, "gap_is_direct": false, "least_direct_gap_eV": 3.01, "density_g_per_cm3": 1.66, "volume_Å3_per_atom": 9.28, "magnetic_order": "none", "covalent_groups_of_non_metals_per_formula_unit": {"C9H10NO2": 1, "BF4": 1}, "dimensions_of_bonding": 0, "is_polar": false, "nearest_neighbours_Å": {"H–O": 0.98, "H–N": 1.03, "C–H": 1.08, "C–O": 1.23, "C–C": 1.34, "B–F": 1.39}, "neighbours": {"C1, C3, C5, C6, C8 and C9": "1 H at 1.08 to 1.09 Å and 2 C at 1.34 to 1.46 Å (C–C–C 119 to 125°)", "C2": "2 O at 1.23 and 1.34 Å and 1 C at 1.46 Å", "C4": "2 C at 1.39 Å and 1 N at 1.46 Å", "C7": "3 C (2 at 1.40 and 1 at 1.45 Å)", "H1 and H10": "1 N at 1.03 Å, facing 1 F at 1.82 to 1.91 Å (N–H···F 137 to 153°)", "H2, H5, H6, H7, H8 and H9": "1 C at 1.08 to 1.09 Å", "H3": "1 O at 0.98 Å, facing 1 F at 1.77 Å (O–H···F 156°)", "H4": "1 N at 1.04 Å, facing 1 O at 1.74 Å (N–H···O 165°)", "B": "4 F (2 at 1.39, 1 at 1.40 and 1 at 1.43 Å)", "O1": "1 H at 0.98 Å and 1 C at 1.34 Å", "O2": "1 C at 1.23 Å", "N": "3 H (2 at 1.03 and 1 at 1.04 Å) and 1 C at 1.46 Å", "F1, F2, F3 and F4": "1 B at 1.39 to 1.43 Å"}, "lowest_mixture_of_other_formulas": [{"formula": "NH4BF4", "space_group": "Pnma", "share_of_atoms": 0.37, "formation_energy_eV_per_atom": -1.911, "structure_is_from": "the Materials Project"}, {"formula": "C", "share_of_atoms": 0.315}, {"formula": "H2O", "space_group": "R-3", "share_of_atoms": 0.222, "formation_energy_eV_per_atom": -1.067, "structure_is_from": "the Materials Project"}, {"formula": "CH4", "space_group": "I-43m", "share_of_atoms": 0.093, "formation_energy_eV_per_atom": -0.258, "structure_is_from": "the Materials Project"}], "energy_above_that_mixture_meV_per_atom": 154}, "measured": ["Measured at 298 K: a = 7.280 Å, b = 9.067 Å, c = 9.733 Å, α = 115.13°, β = 100.80° and γ = 101.83° (Chemical communications (Cambridge, England), 2016; COD 7118581). The relaxed volume is 7.4% smaller. In the measured cell, the relaxed fractional coordinates put every atom but H within 0.27 Å of its measured place, and every H within 0.33 Å. A measured place of H is often rough, above all where it was found with X-rays, which hardly see H and put it too near the atom that it is bonded to."], "notes_on_the_results": {"notes": ["DFT reaches this structure both by itself and after a learned potential has taken the relaxation's first steps. No distortion of lower symmetry was looked for, except any that an order of spins or orbitals brings, so the crystal may be unstable against one.", "Its volume ends 7% smaller than in the measured structure from which it began. The calculation leaves out thermal and zero-point expansion.", "The strongest bonds, judged by their lengths, form separate C₉H₁₀O₂N and BF₄ groups, and the shortest contact between those is H–O at 1.74 Å. That joins two of one kind of part, and not parts of different kinds. Between atoms other than H it is O–F at 2.70 Å.", "No moments survive from a start with parallel spins.", "The band gap is indirect, from the zone-boundary point k = (0, 0, 0.5) to a point near k = (0.43, −0.6, 0.33). The least direct gap lies at the zone-boundary point k = (0, 0.5, −0.5). Here k is in the reciprocal axes of the conventional cell."]}, "run_times": {"relaxation_and_ground_state": ["The learned potential PET-MAD, first guess at the structure, which DFT may not use (54 atoms): 36 s on 4 vCPUs (AMD EPYC).", "r²SCAN+rVV10 single point, 2 runs (54 atoms, 24 k-points, spin-polarised): 15 s each on 16 vCPUs (AMD EPYC).", "r²SCAN+rVV10 relaxation, 5 runs (54 atoms): from 12 s (12 k-points, 7 steps) to 41 s (24 k-points, 15 steps) on 16 vCPUs (AMD EPYC), summing to 1.8 min.", "r²SCAN+rVV10 single point with band energies, 3 runs (54 atoms, 36 k-points): from 12 s (bands at 30 k-points) to 20 s (bands at 45 k-points) on 16 vCPUs (AMD EPYC), summing to 52 s.", "Together these used 53 vCPU-minutes."]}}